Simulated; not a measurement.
{"formula": "Ba3TlBr", "space_group": "P2_1/m", "property": "electric field gradients and quadrupole couplings", "method": {"name": "r²SCAN+rVV10", "program": "dft", "known_error": "In our tests on 74 crystals, none a known magnet or with a U, 83 quadrupole couplings lay typically 10% from the measured ones, but small ones can be far off, and in four salts with nearly degenerate d orbitals Fe's Mössbauer splittings were mostly 1.6 to 3 times too large."}, "notes": ["The gradients are for atoms at rest. Vzz is the tensor's principal value of largest size. A coupling is the size of eQVzz/h, for the isotope's tabulated quadrupole moment Q (Stone, IAEA, INDC(NDS)-0833, 2021). A site's number counts its element's sites in the structure's order.", "Spin–orbit coupling is left out, which can move the gradients at and beside Tl. In our tests it moved some heavy elements' by next to nothing, and Bi's in Bi₂Se₃ by over half.", "We haven't compared a gradient at Tl with measurement, so the known error doesn't cover it.", "The gradients are those of the magnetic state, whose order, uneven filling of the orbitals or slight distortion can give a site a gradient or an asymmetry that the structure's symmetry forbids. Where it makes a site's atoms differ, the largest is given. An NQR line leaves out the hyperfine field of that order, which would split it.", "The remaining notes are on the crystal's structure and ground state.", "r²SCAN+rVV10 can give a metal moments that are too large, or that the real one lacks, and can choose the wrong order."], "caution": "Some of these results are doubtful; see the notes after them.", "values": {"sites": {"Ba1": {"Vzz_1e21_V_per_m2": 4.78, "asymmetry": 0.14, "isotope": "137Ba", "quadrupole_coupling_size_MHz": 27.3, "highest_NQR_line_MHz": 13.7}, "Ba2": {"Vzz_1e21_V_per_m2": 8.83, "asymmetry": 0.51, "isotope": "137Ba", "quadrupole_coupling_size_MHz": 50.4, "highest_NQR_line_MHz": 26.2}, "Ba3": {"Vzz_1e21_V_per_m2": 4.21, "asymmetry": 0.8, "isotope": "137Ba", "quadrupole_coupling_size_MHz": 24.0, "highest_NQR_line_MHz": 13.2}, "Tl": {"Vzz_1e21_V_per_m2": -17.5, "asymmetry": 0.14}, "Br": {"Vzz_1e21_V_per_m2": -2.73, "asymmetry": 0.43, "Vzz_axis": "at 41° to its shortest bond (to Ba)", "isotope": "79Br", "quadrupole_coupling_size_MHz": 20.4, "highest_NQR_line_MHz": 10.5}}}, "structure": {"cell": {"a": 9.679, "b": 4.781, "c": 9.733, "beta": 105.17}, "sites": [["Ba", "2e", 0.0633, 0.25, 0.2608], ["Ba", "2e", 0.3189, 0.25, 0.9771], ["Ba", "2e", 0.6129, 0.25, 0.3821], ["Tl", "2e", 0.6689, 0.25, 0.7596], ["Br", "2e", 0.1364, 0.25, 0.6255]], "relaxed_in": "r²SCAN+rVV10", "starting_structure": "a calculated one from the Alexandria database"}, "ground_state": {"method": "r²SCAN+rVV10", "program": "dft", "energy_above_hull_meV_per_atom": 12, "magnetic_order": "ferrimagnetic", "kind_of_order_is_decided_in_this_method": false}, "notes_on_the_results": {"notes": ["By Löwdin's projections, Br's p orbital along the axis of Vzz holds 1.81 electrons, and the two across it 1.79 each on average. These counts move charge from anions to cations, so they compare only between sites with like neighbours, and to about 0.03 electron. In our tests an imbalance of under 0.2 electron followed the gradient poorly.", "At Ba1, Ba2, Ba3 and Tl, a coarser mesh of k-points may change the gradient by up to a quarter, or by 0.04 × 10²¹ V/m² where it is small."]}, "run_times": {"this_property": ["r²SCAN+rVV10 single point with electric field gradients, 2 runs (10 atoms, spin-polarised): 83 s (432 k-points) and 3.6 min (882 k-points) on 16 vCPUs (AMD EPYC).", "r²SCAN+rVV10 single point (10 atoms, 210 k-points, spin-polarised): 64 s on 16 vCPUs (Intel Xeon).", "Together these used 97 vCPU-minutes."]}}